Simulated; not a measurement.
{"material": "amorphous SiO₂/largely crystalline HfO₂ with an oxide layer of 50% Sc and 50% Tc", "family": "dipole layers between amorphous silica and largely crystalline hafnia", "design": {"dopant": "Sc", "codopant": "Tc", "share": 50}, "added_cations_1e14_per_cm2": {"Sc": 3.63, "Tc": 3.63}, "method": "Learned potentials made this structure. NEP89 quenched the two films, and PET-MAD relaxed them, and then, with every mass set to 25 u, melted the middle of the stack at 5000 K, held it at 3200 K for 4.5 ps, cooled it to 1400 K in 9 ps and then to 100 K, and relaxed it. r²SCAN at 500 eV (PAW, Γ point, dipole correction) then relaxed it for up to 12 steps, towards 0.12 eV/Å. Atoms tagged 0 stayed where the potentials put them, and those tagged 2 moved as one body. The undoped stacks' and crystalline oxides' values were calculated beforehand in the DFT code, with the same PAW files. A threshold shift is the vacuum step of a blank, which is the same stack with a layer of HfO₂, less this stack's. In trials with Tc alone, no chain of bonds joined the silica to the hafnia in 8 of 11 cells. The shift of such a cell is that of two separate faces with the oxide between them, and not of a bonded gate stack.", "check_against_measurements": "This method missed its check: for six elements, differences between mean shifts were 0.32 V off, where 0.25 was allowed and predicting no change gives 0.44. That supports a large change's direction, and not its size. The other quantities are unchecked. Measured with Sc alone, in other stacks: −0.05 V for a whole film of its oxide, with fixed charge taken out (Adachi et al., ECS Transactions 11(4), 157, 2007). No measured shift was compared for Tc.", "limits": "There is no silicon channel, gate metal or fixed charge, and the layer was put at the interface by hand. The potentials have no explicit long-range electrostatics. PET-MAD's energies favour large dipoles more than r²SCAN's do, so it probably exaggerates differences between layers. The slab's free faces can set its gap. The melt's height is fixed by an assumed volume for each oxide, which the added thickness mostly repeats.", "note": "This is one small glass. Its step scatters from glass to glass by 0.6 to 1.2 V, depending on the layer, so only the mean of many is a prediction. A state's shares are as the DFT code divides it among the atoms, and another division would give other shares.", "zero_of_the_shifts": "The blank only adds HfO₂ to HfO₂, which should shift nothing, yet its vacuum step lies 0.26 ± 0.05 V from that of the stack with no layer, for an unknown cause. So the zero of these shifts is unsure by about that much, and those from the blank were mostly more negative than the measured ones. This layer's mean shift is negative from the blank and positive from the stack with no layer, so the calculation doesn't show which way it moves a threshold.", "threshold_shift_of_all_cells_V": {"mean": -0.241, "standard_error": 0.084, "cells": 105, "mean_from_the_stack_with_no_layer": 0.039}, "r2SCAN": {"vacuum_step_hafnia_less_silica_eV": -1.487, "slab_gap_eV": 2.014, "highest_filled_state_shares": {"O": 0.95, "Si": 0.01, "Hf": 0.03, "Sc": 0.01, "Tc": 0.0}, "lowest_empty_state_shares": {"O": 0.48, "Si": 0.0, "Hf": 0.03, "Sc": 0.0, "Tc": 0.48}, "threshold_shift_V": -0.374, "largest_force_left_eV_per_angstrom": 0.526, "dopants": {"Sc": {"effective_coordination_number": 4.98, "oxygen_bond_angstrom": 2.059, "share_of_its_oxygens_on_Si": 0.1, "share_of_its_oxygens_on_Hf": 0.81}, "Tc": {"effective_coordination_number": 3.91, "oxygen_bond_angstrom": 1.725, "share_of_its_oxygens_on_Si": 0.0, "share_of_its_oxygens_on_Hf": 0.41}}, "Si_O_Si_bridges": 47, "oxygens_on_one_Si": 2, "O_O_bonds": 0}, "structure_from_the_learned_potentials": {"cell_angstrom": [10.5, 10.5, 30.0], "elements": "O O O O Si O Si O O O O O Si O O Si Si Si O Si Si O O O Si O Si O O Si O O O Si O O O O O Si Si O O Si O O O O O Si Si O O O O O O Si Si O Si O O O Si Si O O Si O O Si O Hf Hf O O O O O O O O O O O O Hf O O Hf Hf O O O Hf Hf O O Hf O Hf Hf O Hf Hf Hf Hf O O Hf O Hf O O O O O O O O O O Hf O O O O Hf Hf Hf Hf O O O O Hf O Hf O O Hf O O O O O O Sc O Sc Tc O O Tc Tc O O O O O Sc Tc Sc O O O O O O O O", "tags": "0100111100100001010001101111000100100000111011001000101111110001101011012121122222111221122212221112111211211122221211112111212221121222222121111111111111111111111111111111", "positions_angstrom": [[7.958, 3.794, 7.406], [6.072, 8.469, 9.813], [5.118, 6.359, 5.106], [9.864, 5.05, 5.855], [2.892, 9.713, 9.298], [0.81, 2.811, 9.562], [3.446, 4.412, 10.717], [6.339, 10.041, 11.836], [9.252, 0.925, 7.557], [0.346, 1.408, 5.424], [2.697, 0.78, 14.102], [6.62, 9.999, 7.42], [1.799, 3.466, 8.368], [5.679, 4.941, 7.194], [5.818, 0.955, 5.247], [0.252, 7.69, 11.845], [1.825, 1.175, 6.102], [5.992, 8.489, 11.454], [1.164, 7.209, 6.313], [4.845, 2.131, 5.797], [5.746, 4.946, 5.562], [6.559, 3.607, 9.451], [6.784, 2.221, 11.645], [1.703, 10.051, 6.107], [0.916, 1.333, 10.233], [4.596, 7.897, 12.086], [8.12, 6.336, 11.526], [7.511, 4.826, 11.667], [5.318, 7.782, 7.435], [0.31, 5.913, 6.887], [3.46, 8.271, 5.761], [2.457, 3.669, 11.711], [8.858, 8.914, 8.586], [5.643, 9.071, 8.369], [2.869, 8.755, 10.56], [2.117, 8.838, 8.186], [7.311, 4.863, 5.097], [4.976, 3.59, 5.045], [1.847, 2.175, 7.39], [2.095, 8.552, 6.587], [9.419, 7.496, 9.163], [1.918, 5.836, 15.326], [7.746, 0.529, 9.832], [9.296, 1.217, 5.928], [9.572, 6.615, 12.269], [3.167, 3.888, 9.16], [4.357, 10.012, 8.687], [9.771, 6.56, 7.912], [8.305, 6.629, 9.944], [6.4, 3.652, 7.878], [5.002, 7.804, 5.835], [8.697, 2.614, 5.351], [0.144, 7.758, 10.21], [8.28, 0.032, 5.378], [10.284, 0.281, 9.782], [8.717, 0.614, 12.351], [3.324, 6.047, 10.653], [8.972, 0.026, 8.878], [7.388, 0.726, 11.42], [1.769, 7.289, 12.316], [6.719, 10.214, 5.782], [3.318, 1.574, 5.524], [5.481, 2.404, 7.307], [0.753, 1.26, 11.907], [10.223, 0.231, 12.803], [8.514, 4.124, 5.909], [2.314, 0.646, 9.772], [6.064, 8.851, 5.158], [6.472, 3.709, 11.051], [7.103, 7.476, 12.061], [1.253, 4.799, 7.619], [3.155, 7.446, 11.438], [6.207, 2.395, 23.131], [0.672, 0.688, 19.178], [7.672, 2.392, 24.524], [10.185, 0.677, 21.21], [2.216, 4.758, 20.129], [0.954, 5.895, 23.134], [0.954, 9.399, 23.131], [0.956, 2.398, 23.141], [8.93, 9.408, 22.933], [3.718, 7.649, 24.89], [7.291, 1.694, 20.237], [1.482, 6.33, 18.01], [10.11, 3.881, 16.963], [6.524, 4.14, 24.953], [3.681, 9.409, 22.934], [1.848, 0.027, 15.627], [4.59, 0.736, 21.362], [3.716, 4.147, 24.9], [5.094, 7.643, 23.424], [7.676, 5.892, 24.522], [9.771, 2.333, 19.068], [1.279, 7.648, 24.943], [8.932, 2.396, 22.941], [5.088, 0.645, 23.423], [8.927, 2.59, 20.953], [5.602, 2.74, 15.801], [9.157, 10.243, 19.033], [10.338, 0.648, 23.426], [2.27, 3.772, 17.29], [0.871, 4.034, 18.844], [6.053, 7.536, 19.452], [6.529, 7.643, 24.949], [8.851, 5.949, 20.732], [10.078, 2.353, 15.687], [7.676, 9.396, 24.52], [7.966, 1.225, 18.425], [2.815, 0.288, 19.586], [6.304, 0.768, 17.311], [2.426, 5.895, 24.52], [6.203, 9.394, 23.134], [2.425, 2.396, 24.528], [8.964, 4.147, 24.897], [8.541, 1.108, 16.458], [1.272, 0.645, 24.952], [7.324, 5.832, 19.028], [7.668, 8.33, 14.832], [7.704, 7.826, 20.515], [0.763, 1.112, 17.027], [8.963, 0.644, 24.898], [4.991, 7.627, 21.282], [10.127, 4.203, 21.324], [3.493, 6.03, 20.811], [6.521, 0.645, 24.949], [0.927, 9.102, 18.852], [3.714, 0.648, 24.896], [1.276, 4.149, 24.955], [10.341, 7.648, 23.421], [3.512, 2.32, 20.769], [4.524, 0.538, 18.301], [10.34, 4.144, 23.429], [1.629, 2.379, 19.854], [8.931, 5.898, 22.937], [8.968, 7.649, 24.89], [3.684, 5.893, 22.937], [2.425, 9.4, 24.518], [3.681, 2.4, 22.942], [5.088, 4.141, 23.428], [3.657, 8.054, 17.82], [6.205, 5.891, 23.138], [6.124, 4.079, 19.577], [1.541, 8.564, 16.342], [9.169, 7.251, 16.946], [0.756, 3.151, 14.412], [10.48, 9.167, 12.47], [10.494, 0.489, 14.388], [7.24, 5.739, 15.93], [9.156, 9.213, 20.838], [6.518, 8.071, 17.404], [3.785, 9.364, 20.834], [6.905, 1.713, 15.551], [4.904, 5.796, 19.374], [8.13, 2.793, 14.82], [7.63, 7.404, 16.224], [1.976, 7.954, 17.977], [5.259, 9.453, 19.338], [2.652, 7.706, 20.16], [4.341, 5.456, 16.462], [6.468, 0.558, 14.437], [9.834, 5.355, 19.092], [2.164, 2.514, 13.267], [2.966, 4.662, 15.898], [8.515, 4.902, 17.565], [3.445, 3.658, 14.575], [4.726, 4.008, 21.246], [4.947, 4.136, 11.31], [4.666, 2.468, 19.099], [10.121, 7.549, 21.287], [7.584, 4.226, 20.963], [3.437, 0.225, 16.765], [7.352, 3.329, 18.077]]}, "structure_after_r2SCAN": {"cell_angstrom": [10.5, 10.5, 30.0], "elements": "O O O O Si O Si O O O O O Si O O Si Si Si O Si Si O O O Si O Si O O Si O O O Si O O O O O Si Si O O Si O O O O O Si Si O O O O O O Si Si O Si O O O Si Si O O Si O O Si O Hf Hf O O O O O O O O O O O O Hf O O Hf Hf O O O Hf Hf O O Hf O Hf Hf O Hf Hf Hf Hf O O Hf O Hf O O O O O O O O O O Hf O O O O Hf Hf Hf Hf O O O O Hf O Hf O O Hf O O O O O O Sc O Sc Tc O O Tc Tc O O O O O Sc Tc Sc O O O O O O O O", "tags": "0100111100100001010001101111000100100000111011001000101111110001101011012121122222111221122212221112111211211122221211112111212221121222222121111111111111111111111111111111", "positions_angstrom": [[7.958, 3.794, 7.406], [6.069, 8.466, 9.811], [5.118, 6.359, 5.106], [9.864, 5.05, 5.855], [2.885, 9.733, 9.285], [0.789, 2.821, 9.54], [3.441, 4.491, 10.654], [6.27, 10.079, 11.804], [9.252, 0.925, 7.557], [0.346, 1.408, 5.424], [2.544, 0.987, 14.029], [6.62, 9.999, 7.42], [1.799, 3.466, 8.368], [5.679, 4.941, 7.194], [5.818, 0.955, 5.247], [0.242, 7.714, 11.835], [1.825, 1.175, 6.102], [5.971, 8.513, 11.448], [1.164, 7.209, 6.313], [4.845, 2.131, 5.797], [5.746, 4.946, 5.562], [6.55, 3.652, 9.448], [6.747, 2.256, 11.604], [1.703, 10.051, 6.107], [0.884, 1.333, 10.181], [4.579, 7.906, 12.072], [8.105, 6.37, 11.539], [7.473, 4.868, 11.677], [5.318, 7.782, 7.435], [0.31, 5.913, 6.887], [3.46, 8.271, 5.761], [2.385, 3.822, 11.624], [8.858, 8.914, 8.586], [5.643, 9.071, 8.369], [2.85, 8.822, 10.58], [2.117, 8.838, 8.186], [7.311, 4.863, 5.097], [4.976, 3.59, 5.045], [1.847, 2.175, 7.39], [2.095, 8.552, 6.587], [9.412, 7.496, 9.16], [1.711, 6.025, 15.078], [7.7, 0.54, 9.788], [9.296, 1.217, 5.928], [9.554, 6.659, 12.28], [3.181, 3.894, 9.125], [4.357, 10.012, 8.687], [9.771, 6.56, 7.912], [8.299, 6.643, 9.956], [6.4, 3.652, 7.878], [5.002, 7.804, 5.835], [8.697, 2.614, 5.351], [0.136, 7.764, 10.202], [8.28, 0.032, 5.378], [10.256, 0.273, 9.764], [8.657, 0.622, 12.27], [3.338, 6.124, 10.549], [8.94, 0.023, 8.864], [7.32, 0.754, 11.37], [1.759, 7.285, 12.275], [6.719, 10.214, 5.782], [3.318, 1.574, 5.524], [5.481, 2.404, 7.307], [0.696, 1.292, 11.844], [10.158, 0.268, 12.727], [8.514, 4.124, 5.909], [2.292, 0.669, 9.729], [6.064, 8.851, 5.158], [6.444, 3.755, 11.041], [7.101, 7.528, 12.069], [1.253, 4.799, 7.619], [3.142, 7.479, 11.405], [5.872, 2.676, 22.867], [0.459, 0.962, 18.922], [7.337, 2.674, 24.26], [9.895, 0.955, 20.972], [1.831, 5.166, 19.878], [0.619, 6.177, 22.87], [0.62, 9.681, 22.867], [0.622, 2.68, 22.877], [8.595, 9.69, 22.669], [3.383, 7.93, 24.626], [7.116, 1.718, 19.996], [1.24, 6.637, 17.721], [9.893, 4.14, 16.745], [6.19, 4.422, 24.689], [3.346, 9.691, 22.67], [1.639, 0.238, 15.495], [4.358, 1.025, 21.105], [3.382, 4.428, 24.636], [4.759, 7.925, 23.16], [7.342, 6.173, 24.258], [9.489, 2.564, 18.81], [0.945, 7.929, 24.679], [8.598, 2.677, 22.678], [4.753, 0.927, 23.159], [8.63, 2.828, 20.692], [5.285, 3.172, 15.806], [9.015, 10.433, 18.748], [10.004, 0.93, 23.162], [2.091, 4.096, 17.122], [0.567, 4.329, 18.602], [5.739, 7.809, 19.117], [6.195, 7.924, 24.685], [8.525, 6.217, 20.446], [9.829, 2.59, 15.495], [7.342, 9.678, 24.256], [7.789, 1.402, 18.172], [2.568, 0.656, 19.448], [6.046, 1.083, 17.086], [2.092, 6.177, 24.256], [5.869, 9.676, 22.87], [2.09, 2.678, 24.264], [8.629, 4.428, 24.633], [8.257, 1.345, 16.165], [0.938, 0.926, 24.688], [6.998, 6.076, 18.714], [7.423, 9.034, 14.617], [7.367, 8.076, 20.222], [0.538, 1.432, 16.836], [8.629, 0.926, 24.634], [4.696, 7.897, 21.015], [9.795, 4.477, 21.043], [3.202, 6.319, 20.541], [6.186, 0.927, 24.685], [0.905, 9.466, 18.362], [3.38, 0.93, 24.632], [0.941, 4.43, 24.691], [10.007, 7.929, 23.157], [3.215, 2.583, 20.54], [4.324, 0.859, 18.141], [10.006, 4.426, 23.165], [1.342, 2.708, 19.622], [8.596, 6.179, 22.673], [8.634, 7.93, 24.626], [3.349, 6.174, 22.673], [2.091, 9.681, 24.254], [3.347, 2.682, 22.678], [4.754, 4.423, 23.164], [3.619, 8.075, 17.541], [5.87, 6.172, 22.874], [5.789, 4.381, 19.3], [1.611, 8.708, 15.956], [9.266, 8.56, 16.562], [0.443, 3.287, 14.132], [10.488, 9.207, 12.443], [10.336, 0.605, 14.303], [7.69, 6.428, 15.729], [8.786, 9.502, 20.582], [6.551, 8.538, 17.269], [3.512, 9.638, 20.592], [6.594, 2.189, 15.451], [4.585, 6.069, 19.089], [7.836, 3.319, 14.841], [7.728, 8.165, 16.005], [1.918, 8.192, 17.642], [4.976, 9.73, 19.108], [2.431, 8.024, 19.791], [4.193, 5.72, 16.152], [6.124, 1.21, 14.19], [9.506, 5.65, 18.794], [1.963, 2.67, 13.13], [2.789, 4.905, 15.692], [8.214, 5.102, 17.288], [3.213, 3.813, 14.428], [4.393, 4.327, 20.989], [4.916, 4.185, 11.29], [4.403, 2.792, 18.887], [9.774, 7.838, 21.013], [7.256, 4.436, 20.665], [3.178, 0.417, 16.712], [7.091, 3.531, 17.859]]}, "run_times": ["melt and quench of 2 cells with the learned potential PET-MAD, 64 runs (172 atoms): 2,296 to 7,483 s each on 4 vCPUs (AMD EPYC, Intel Xeon).", "r²SCAN relaxation, 128 runs (172 atoms): 174 to 1,281 s each on 16 vCPUs (AMD EPYC, Intel Xeon).", "HSE06 single point, 4 runs (172 atoms): 741 to 2,002 s each on 16 vCPUs (AMD EPYC, Intel Xeon)."]}